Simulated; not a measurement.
{"formula": "BeO", "space_group": "P6_3mc", "property": "surface energy and band edges", "of": {"face": "(1 1 -2 0)", "termination": "BeO, with BeO at 1.35 Å beneath it as cut"}, "method": {"name": "r²SCAN on a slab, with HSE06 for the band edges that are marked so", "program": "dft", "known_error": "In our tests on ten faces, ionisation energies were on average 0.4 eV off in HSE06 and 0.8 in r²SCAN, and up to 1.1 and 1.7 too low (MgO), and seven faces' affinities 0.3 and 0.4 eV off on average, and up to 0.9 and 1.2; the surface energy is untested."}, "notes": ["The band edges are the crystal's own, and leave out the face's states in the gap.", "The cut breaks 19.6 Be–O (1.64 Å) bonds per nm², for the two new faces together.", "The slab is bare and stoichiometric. A learned potential (PET-OMat) chose its cut and starting positions, from which r²SCAN relaxed it, with its middle held. A reconstruction may have been missed.", "The remaining notes are on the crystal's structure and ground state.", "The gap in r²SCAN is typically 20 to 30% too narrow, by our tests."], "caution": "Some of these results are doubtful; see the notes after them.", "structure": {"cell": {"a": 2.69, "c": 4.37}, "sites": [["Be", "2b", "1/3", "2/3", 0], ["O", "2b", "1/3", "2/3", 0.3777]], "relaxed_in": "r²SCAN", "starting_structure": "a measured one from the Crystallography Open Database", "slab": {"atoms": 48, "thickness_A": 16.1, "surface_cell": {"a": 4.37, "b": 4.66, "gamma": 90.0}}}, "values": {"surface_energy_J_per_m2": 1.62, "ionisation_energy_eV": 7.66, "electron_affinity_eV": -0.89, "ionisation_energy_hse06_eV": 8.42, "electron_affinity_hse06_eV": -1.16, "gap_at_face_eV": 6.82, "empty_surface_states_below_conduction_bottom_eV": 1.73, "tensile_surface_stress_averaged_over_directions_N_per_m": -0.8, "outer_atoms_move_out_from_slab_middle_A": {"Be": -0.21, "O": -0.03}}, "measured": ["Measured on BeO (P63mc): electron affinity 1.5 eV."], "ground_state": {"method": "r²SCAN", "program": "dft", "energy_above_hull_meV_per_atom": 0, "magnetic_order": "none"}, "notes_on_the_results": {"notes": ["The gap is wider than any in our tests, so the band edges may be off by more than in those."]}, "run_times": {"this_property": ["The learned potential PET-OMat, screening and relaxations of candidate slabs, 3 runs (at most 128 atoms): from 30 s (1 face) to 2.9 min (12 faces) on 16 vCPUs (AMD EPYC), summing to 4.3 min.", "r²SCAN relaxation in a fixed cell, 6 runs (cell with vacuum): from 11 s (32 atoms, 16 k-points, 4 steps) to 62 s (48 atoms, 12 k-points, 4 steps) on 16 vCPUs (AMD EPYC), summing to 2.9 min.", "r²SCAN single point, 10 runs: from 1 s (4 atoms, 420 k-points) to 42 s (48 atoms, 25 k-points, cell with vacuum) on 4 vCPUs (AMD EPYC), summing to 2.3 min.", "r²SCAN single point, 2 runs (15 k-points, cell with vacuum): 19 s (48 atoms) and 34 s (72 atoms) on 16 vCPUs (AMD EPYC).", "r²SCAN single point with band energies, 3 runs (cell with vacuum): from 19 s (48 atoms, 25 k-points, bands at 33 k-points) to 52 s (40 atoms, 40 k-points, bands at 51 k-points) on 16 vCPUs (AMD EPYC), summing to 1.9 min.", "r²SCAN single point with band energies, 2 runs (4 atoms, bands at 1 k-point): 2 s (245 k-points) and 2 s (320 k-points) on 4 vCPUs (AMD EPYC).", "HSE06 single point, 4 runs: from 2 s (4 atoms, 245 k-points) to 2.3 min (48 atoms, 6 k-points, cell with vacuum) on 16 vCPUs, summing to 3.0 min.", "Together these used 3.6 vCPU-hours.", "These runs were for 3 cuts of its faces together."]}}